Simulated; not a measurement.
{"formula": "ZrRh3", "space_group": "Pm-3m", "property": "relaxed structure and ground state", "method": {"name": "r²SCAN+D4", "program": "dft", "in_general": "The crystal is relaxed with density functional theory in a plane-wave PAW code, using r²SCAN+D4, with spin. That is r²SCAN, a meta-GGA functional, with the D4 correction for dispersion forces. DFT starts from a learned potential's guess (PET-MAD or PET-OMat) where that lies near the starting structure, and from the starting structure too where the guess goes far. A few collinear magnetic orders are tried wherever a moment survives, and the relaxation keeps the starting symmetry unless such an order lowers it. All this is at 0 K, for perfectly ordered crystals, without zero-point energy, spin–orbit coupling or a Hubbard U. D4 adds an attraction between pairs of atoms, whose strength goes by their elements, their numbers of neighbours and their estimated charges, and a term for triples. For many elements the pairs' strength can change abruptly with the number of neighbours, which put steps of up to 40 meV per atom in the energies of their measured crystals as we scaled the cells. Such steps turned up with Be, Na, Mg, K, Ca, Cr, Mn, Fe, Co, Ni, Rb, Sr, Tc, Ru, Pd, In, Sn, Cs, Ba, Eu, Re, Os, Tl and Pb, though seldom with some of them. Smaller ones, of up to about 7 meV per atom, also turned up with some of the other elements, most often Mo and W."}, "structure": {"cell": {"a": 3.919}, "sites": [["Zr", "1a", 0, 0, 0], ["Rh", "3c", 0, 0.5, 0.5]], "relaxed_in": "r²SCAN+D4", "starting_structure": "a measured one from the Crystallography Open Database", "before_relaxation": {"space_group": "Pm-3m", "cell": {"a": 3.92}, "sites": [["Zr", "1a", 0, 0, 0], ["Rh", "3c", 0, 0.5, 0.5]]}}, "values": {"volume_Å3_per_atom": 15.04, "density_g_per_cm3": 11.04, "formation_energy_eV_per_atom": -0.725, "band_gap_eV": 0.0, "magnetic_order": "none"}, "measured": ["Measured at an unlisted temperature: a = 3.920 Å (Institute of Physics Conference Series 37, 85, 1978; COD 1539035). The relaxed volume is 0.1% smaller."], "notes_on_the_results": {"notes": ["Relaxed ZrRh₃: space group Pm-3m, 4 atoms in the primitive cell, 15.04 Å³ per atom, 11.04 g/cm³", "Neighbours: Zr has 12 Rh at 2.77 Å [cuboctahedron]. Rh has 4 Zr at 2.77 Å and 8 Rh at 2.77 Å [cuboctahedron]. The shortest Zr–Zr distance is 3.92 Å.", "Formation energy: −0.725 eV per atom, from ω-Zr (space group P6/mmm; r²SCAN+D4 puts this form 13 meV per atom lower than hcp Zr) and fcc Rh (space group Fm-3m).", "Magnetism: no moments. No lower state came from starting with parallel or opposed spins.", "Band gap (r²SCAN+D4): none, so it is a metal. The density of states at the Fermi level, averaged over about 0.1 eV, is 0.80 per eV per atom."]}, "run_times": {"this_calculation": ["r²SCAN+D4 single point, 11 runs: from 2 s (4 atoms, 9×9×9 k-mesh, light settings) to 29 s (8 atoms, 432 k-points, spin-polarised, light settings) on 4 vCPUs (AMD EPYC), summing to 92 s.", "r²SCAN+D4 relaxation, 2 runs (4 atoms): 8 s (686 k-points, 5 steps) and 17 s (3,456 k-points, 4 steps) on 4 vCPUs (AMD EPYC).", "r²SCAN+D4 single point with band energies (4 atoms, 686 k-points, bands at 140 k-points): 4 s on 4 vCPUs (AMD EPYC).", "Together these used 8.1 vCPU-minutes."]}}